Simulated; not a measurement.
{"formula": "Sc2Fe3Co", "space_group": "R-3m", "property": "orbital make-up of the electronic states", "method": {"name": "r²SCAN, with Löwdin's projections of the states", "program": "our DFT code", "known_error": "In our tests on 61 crystals, our DFT code and VASP agreed within 0.05 eV on a centre and 1 point on a share nine times in ten, but another choice of orbitals often changes a share by 10 to 60% of itself, and typically moves a centre by 0.1 eV, or by 0.3 for an early metal's d and 0.7 for a metal's p."}, "notes": ["Our DFT code projects the states on free atoms' orbitals, made orthogonal by Löwdin's method, and our own script averages over energy, so counts and shares are approximate.", "A shell's centre is the mean energy of the middle 80% of its filled states, over all its element's atoms, and its marks are the means around their 10% and 90% points. Its count includes its share of the bonds, so a formally empty shell has one too.", "Energies are from the Fermi level, and states are counted down to −12 eV, or −17 for Sc 3d. A shell may have gaps between its marks, so its centre is a mean and needn't be a level. Weight in a distant band can pull a mark far out, and the centre too.", "Densities of states are of both spins, and are converged to about 5%, except beside narrow peaks and in dips. Those at the Fermi level are averaged over about 0.1 eV, so beside a steep edge they take in its tail.", "The rest of the states lies in shells that aren't named, such as most elements' outer s, or in no orbital, as between the atoms. Most metals' empty p shells aren't projected on, so their neighbours' counts and shares take in part of that weight.", "The d shell of Sc is wide enough to take in part of the neighbours' states, so its weight in the filled states and at the Fermi level can be too high.", "The remaining notes are on the crystal's structure and ground state.", "r²SCAN can give a metal moments that are too large, or that the real one lacks, and can choose the wrong order."], "values": {"filled_shells": {"Sc 3d": {"electrons_per_atom": 2.0, "centre_eV": -1.81, "lower_mark_eV": -4.0, "upper_mark_eV": -0.5}, "Fe 3d": {"electrons_per_atom": 6.8, "centre_eV": -2.51, "lower_mark_eV": -4.1, "upper_mark_eV": -0.9}, "Co 3d": {"electrons_per_atom": 7.8, "centre_eV": -2.42, "lower_mark_eV": -4.0, "upper_mark_eV": -1.2}}, "states_at_the_fermi_level_per_eV_per_atom": 0.32, "mean_states_per_eV_per_atom_in_ranges_from_the_fermi_level": {"−1.5 to 0 eV": 1.17, "−0.3 to 0 eV": 0.25, "0 to 0.3 eV": 0.42, "0 to 1.5 eV": 0.85}, "shares_at_the_fermi_level_percent": {"Fe 3d": 46, "Sc 3d": 21, "Co 3d": 8, "the rest": 26}, "states_at_the_fermi_level_per_eV_per_atom_of_its_element": {"Sc 3d": 0.19, "Fe 3d": 0.29, "Co 3d": 0.16}}, "structure": {"cell": {"a": 4.996, "c": 12.058}, "sites": [["Sc", "6c", 0, 0, 0.3748], ["Fe", "9d", 0.5, 0, 0.5], ["Co", "3a", 0, 0, 0]], "relaxed_in": "r²SCAN", "starting_structure": "a calculated one from the Alexandria database"}, "ground_state": {"method": "r²SCAN", "program": "our DFT code", "energy_above_hull_meV_per_atom": 0, "magnetic_order": "ferrimagnetic"}, "notes_on_the_results": {"notes": ["Within 1.5 eV of the Fermi level the density of states, per eV and atom and averaged over about 0.1 eV, is highest (1.92) at −1.40 eV. It stays above half of that from −1.93 to −0.53 eV, which reaches beyond those 1.5 eV. Within 1.5 eV of the Fermi level it is lowest (0.25) at −0.20 eV."]}, "run_times": {"this_property": ["Our DFT code, r²SCAN single point with density of states (6 atoms, 9×9×9 k-mesh, 16×16×16 k-mesh for the density of states, spin-polarised): 30 s on 16 vCPUs (AMD EPYC)."]}}